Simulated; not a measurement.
{"formula": "C8H4Cl12CuN6", "space_group": "P-1", "property": "relaxed structure and formation energy", "method": {"name": "r²SCAN+rVV10", "program": "dft", "known_error": "On molecular and organic crystals with hydrogen in our tests, none with a Hubbard U, it put 14 formation energies 0.1 eV per atom below their measured enthalpies, and made volumes 5% too small, on average. Its competing phases and elements may have used any of our builds. Put on one zero, their energies agreed within 0.13 meV per atom in nine of ten, but about one magnetic run in fifty ended in another state."}, "notes": ["The hull is built from a list of measured and predicted phases of these elements, in the same method. Most of those were relaxed by a learned potential and then loosely by DFT, which in a few left the potential's cell as it was.", "In our tests the cohesive energies of 22 transition metals missed by 0.4 eV per atom on average, and a compound carries its elements' errors in proportion.", "The cohesive energy is relative to free atoms, and not to free molecules.", "An organic compound can lie far above the hull and still keep, since its bonds change only over high barriers.", "The groups are judged by their atoms' distances, and leave out bonds to metals.", "A label such as C1 counts that element's sites, in the structure's order.", "The formation energy is relative to fcc Cu, graphite, N₂ molecules, H₂ molecules and Cl₂ molecules.", "Our list of phases has no other structure of this formula, so none was compared.", "Without a U, the gap in r²SCAN+rVV10 of a compound with moments on an open d shell can be several times too narrow.", "r²SCAN+rVV10 can choose the wrong magnetic order, or give one to a crystal that really has none."], "caution": "Some of these results are doubtful; see the notes after them.", "values": {"formation_energy_eV_per_atom": -0.141, "energy_above_hull_meV_per_atom": 197, "cohesive_energy_eV_per_atom": 4.0, "band_gap_eV": 1.76, "gap_is_direct": false, "least_direct_gap_eV": 2.43, "density_g_per_cm3": 2.11, "volume_Å3_per_atom": 17.07, "magnetic_order": "ferromagnetic", "kind_of_order_is_decided_in_this_method": false, "net_moment_μB_per_formula_unit": 1.0, "covalent_groups_of_non_metals_per_formula_unit": {"C4H2Cl6N3": 2}, "dimensions_of_bonding": 0, "is_polar": false, "nearest_neighbours_Å": {"N–H": 1.02, "C–N": 1.3, "C–C": 1.55, "C–Cl": 1.77, "Cu–N": 1.93}, "neighbours": {"Cu": "4 N (2 at 1.93 and 2 at 1.95 Å) [CuN₄ square]", "C1 and C4": "1 C at 1.55 Å and 3 Cl at 1.77 to 1.79 Å", "C2 and C3": "2 N at 1.30 to 1.33 Å (128° apart) and 1 C at 1.55 Å", "N1 and N2": "1 H at 1.02 Å, 1 C at 1.30 Å and 1 Cu at 1.93 to 1.95 Å (C–N–Cu 125 to 126°)", "N3": "2 C at 1.32 and 1.33 Å (121° apart)", "H1 and H2": "1 N at 1.02 Å, facing 1 Cl at 2.31 to 2.33 Å (N–H···Cl 118 to 119°)", "Cl1, Cl2, Cl3, Cl4, Cl5 and Cl6": "1 C at 1.77 to 1.79 Å"}, "lowest_mixture_of_other_formulas": [{"formula": "C2Cl6", "space_group": "Pnma", "share_of_atoms": 0.387, "formation_energy_eV_per_atom": -0.301, "structure_is_from": "the Materials Project"}, {"formula": "NH4Cl", "space_group": "P-43m", "share_of_atoms": 0.194, "formation_energy_eV_per_atom": -0.706, "structure_is_from": "the Materials Project"}, {"formula": "N2", "space_group": "P4_2/mnm", "share_of_atoms": 0.161, "formation_energy_eV_per_atom": -0.047, "structure_is_from": "the Materials Project"}, {"formula": "C", "share_of_atoms": 0.161}, {"formula": "CuCl2", "space_group": "C2/m", "share_of_atoms": 0.097, "formation_energy_eV_per_atom": -0.804, "structure_is_from": "the Materials Project"}], "energy_above_that_mixture_meV_per_atom": 197}, "measured": ["Measured at an unlisted temperature: a = 5.932 Å, b = 9.078 Å, c = 10.831 Å, α = 98.47°, β = 97.53° and γ = 103.66° (Shikhaliyev et al., Acta Crystallographica E, 2012; COD 2236056). The relaxed volume is 4.2% smaller. In the measured cell, the relaxed fractional coordinates put every atom within 0.27 Å of its measured place.", "Measured: volume 17.81 Å³/atom (296 K, diffraction)."], "structure": {"cell": {"a": 5.884, "b": 8.946, "c": 10.676, "alpha": 98.54, "beta": 99.18, "gamma": 103.54}, "sites": [["Cu", "1a", 0, 0, 0], ["C", "2i", 0.1482, 0.7469, 0.6576], ["C", "2i", 0.17, 0.8743, 0.7777], ["C", "2i", 0.3979, 0.1205, 0.8825], ["C", "2i", 0.4095, 0.7383, 0.1369], ["N", "2i", 0.0217, 0.8505, 0.8551], ["N", "2i", 0.3038, 0.1322, 0.9846], ["N", "2i", 0.3425, 0.0021, 0.7828], ["H", "2i", 0.0935, 0.2582, 0.1689], ["H", "2i", 0.3833, 0.2331, 0.0501], ["Cl", "2i", 0.028, 0.8154, 0.5206], ["Cl", "2i", 0.0456, 0.4365, 0.3362], ["Cl", "2i", 0.1776, 0.7992, 0.1997], ["Cl", "2i", 0.2821, 0.5985, -0.0088], ["Cl", "2i", 0.4337, 0.7187, 0.6451], ["Cl", "2i", 0.441, 0.352, 0.7486]], "relaxed_in": "r²SCAN+rVV10", "before_relaxation": {"source": "a measured one from the Crystallography Open Database", "space_group": "P-1", "cell": {"a": 5.932, "b": 9.078, "c": 10.831, "alpha": 98.47, "beta": 97.53, "gamma": 103.66}, "sites": [["Cu", "1a", 0, 0, 0], ["C", "2i", 0.1371, 0.7511, 0.6584], ["C", "2i", 0.1595, 0.8766, 0.7756], ["C", "2i", 0.3831, 0.1187, 0.8722], ["C", "2i", 0.4243, 0.7471, 0.1511], ["N", "2i", 0.0177, 0.8544, 0.8548], ["N", "2i", 0.2903, 0.1329, 0.9725], ["N", "2i", 0.3296, 0.0007, 0.7765], ["H", "2i", 0.0802, 0.2351, 0.1582], ["H", "2i", 0.3635, 0.2082, 0.0331], ["Cl", "2i", 0.0119, 0.812, 0.5275], ["Cl", "2i", 0.0465, 0.4282, 0.3304], ["Cl", "2i", 0.2023, 0.8118, 0.2161], ["Cl", "2i", 0.2887, 0.6121, 0.0108], ["Cl", "2i", 0.4121, 0.7224, 0.6405], ["Cl", "2i", 0.4367, 0.3479, 0.7439]]}}, "notes_on_the_results": {"notes": ["DFT reaches this structure both by itself and after a learned potential has taken the relaxation's first steps. No distortion of lower symmetry was looked for, except any that an order of spins or orbitals brings, so the crystal may be unstable against one.", "The lowest orders that were compared lie within 1 meV per magnetic atom of each other, so in this method the crystal would order only below about 10 K, if at all, unless other pairs of spins couple more strongly.", "The strongest bonds, judged by their lengths, form separate CuC₈N₆H₄Cl₁₂ groups, and the shortest contact between those is H–Cl at 3.09 Å. Between atoms other than H it is Cu–Cl at 3.19 Å.", "The magnetic order is undecided, since the lowest states are too close to rank with confidence.", "The band gap runs from the top of the valence bands at Γ in the majority spin to the bottom of the conduction bands at the zone-boundary point k = (0.5, 0, 0) in the other. The least direct gap within one spin lies at a point near k = (0.19, −0.15, 0.24). Here k is in the reciprocal axes of the conventional cell."]}, "run_times": {"relaxation_and_ground_state": ["The learned potential PET-MAD, first guess at the structure, which DFT may not use (31 atoms): 21 s on 4 vCPUs (AMD EPYC).", "r²SCAN+rVV10 single point, 16 runs: from 6 s (31 atoms, 12 k-points, light settings) to 16 s (62 atoms, 12 k-points, spin-polarised, light settings) on 16 vCPUs, summing to 3.0 min.", "r²SCAN+rVV10 relaxation, 5 runs (spin-polarised): from 26 s (31 atoms, 12 k-points, 7 steps) to 49 s (62 atoms, 42 k-points, 2 steps) on 16 vCPUs (AMD EPYC), summing to 3.0 min.", "r²SCAN+rVV10 single point with band energies, 2 runs (31 atoms, 84 k-points, spin-polarised): 44 s (bands at 86 k-points) and 44 s (bands at 54 k-points) on 16 vCPUs (AMD EPYC).", "Together these used 2.0 vCPU-hours."]}}